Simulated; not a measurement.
{"formula": "Hg2OCl", "space_group": "C2/c", "property": "orbital make-up of the electronic states", "method": {"name": "r²SCAN+rVV10, with Löwdin's projections of the states", "program": "our DFT code", "known_error": "In our tests on 61 crystals, our DFT code and VASP agreed within 0.05 eV on a centre and 1 point on a share nine times in ten, but another choice of orbitals often changes a share by 10 to 60% of itself, and typically moves a centre by 0.1 eV, or by 0.3 for an early metal's d and 0.7 for a metal's p."}, "notes": ["Our DFT code projects the states on free atoms' orbitals, made orthogonal by Löwdin's method, and our own script averages over energy, so counts and shares are approximate.", "A shell's centre is the mean energy of the middle 80% of its filled states, over all its element's atoms, and its marks are the means around their 10% and 90% points. Its count includes its share of the bonds, so a formally empty shell has one too.", "What a shell has below the lowest energy that is counted, as in the 2s bands of N, O and F, is left out, so its count can be short.", "Energies are from the valence-band top, and states are counted down to −12 eV, or −17 for Hg 5d. A shell may have gaps between its marks, so its centre is a mean and needn't be a level. Weight in a distant band can pull a mark far out, and the centre too.", "The shares of the highest filled and the lowest empty state are means over any states that are degenerate with them. Those within 0.3 eV can differ, since a flatter band nearby can outweigh that state.", "These states are calculated without spin–orbit coupling, which would split Hg 5d.", "The remaining notes are on the crystal's structure and ground state.", "The gap in r²SCAN+rVV10 is typically 20 to 30% too narrow, by our tests."], "structure": {"cell": {"a": 11.902, "b": 6.576, "c": 9.459, "beta": 106.7}, "sites": [["Hg", "4c", 0.25, 0.25, 0], ["Hg", "4e", 0, 0.6641, 0.25], ["Hg", "8f", 0.0448, 0.22, 0.3921], ["O", "8f", 0.0844, 0.3473, 0.9685], ["Cl", "8f", 0.1867, 0.1458, 0.6381]], "relaxed_in": "r²SCAN+rVV10", "starting_structure": "a calculated one from the Materials Project"}, "values": {"filled_shells": {"Hg 5d": {"electrons_per_atom": 9.8, "centre_eV": -5.64, "lower_mark_eV": -6.8, "upper_mark_eV": -4.1}, "O 2p": {"electrons_per_atom": 5.1, "centre_eV": -2.65, "lower_mark_eV": -6.9, "upper_mark_eV": -0.6}, "Cl 3p": {"electrons_per_atom": 5.7, "centre_eV": -2.19, "lower_mark_eV": -4.7, "upper_mark_eV": -0.9}}, "shares_within_0.3_eV_of_the_valence_band_top_percent": {"O 2p": 36, "Cl 3p": 17, "Hg 5d": 8, "the rest": 38}, "shares_within_0.3_eV_of_the_conduction_band_bottom_percent": {"Cl 3p": 13, "O 2p": 11, "Hg 5d": 7, "the rest": 69}, "shares_of_the_highest_filled_state_percent": {"O 2p": 32, "Cl 3p": 13, "Hg 5d": 9, "the rest": 46}, "shares_of_the_lowest_empty_state_percent": {"Cl 3p": 11, "O 2p": 9, "Hg 5d": 8, "the rest": 73}}, "ground_state": {"method": "r²SCAN+rVV10", "program": "our DFT code", "energy_above_hull_meV_per_atom": 52, "magnetic_order": "none"}, "notes_on_the_results": {"notes": ["The rest of the states lies in shells that aren't named, such as most elements' outer s, or in no orbital, as between the atoms. At the conduction-band bottom and highest filled state it is so large that the named shells are a poor description. Most metals' empty p shells aren't projected on, so their neighbours' counts and shares take in part of that weight.", "The remaining notes are on the crystal's structure and ground state.", "The crystal lies 52 meV per atom above another structure of this formula, a measured one (COD 9012342) in space group C2/c too but with its atoms arranged differently."]}, "run_times": {"this_property": ["Our DFT code, r²SCAN+rVV10 single point with density of states (16 atoms, 75 k-points, 600-point k-mesh for the density of states): 48 s on 16 vCPUs (AMD EPYC)."]}}